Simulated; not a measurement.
{"formula": "PdPtZn6", "space_group": "Fmmm", "property": "relaxed structure and formation energy", "method": {"name": "r²SCAN", "program": "dft", "known_error": "On alloys and other crystals with few anions or none in our tests, it missed measured formation enthalpies by 0.05 eV per atom and volumes by 1.5% on average. Its competing phases and elements may have used any of our builds. Put on one zero, their energies agreed within 0.13 meV per atom in nine of ten, but about one magnetic run in fifty ended in another state."}, "notes": ["The values with spin–orbit coupling rest on a further run, with no atom moved. All the others leave it out.", "The hull is built from a list of measured and predicted phases of these elements, in the same method. Most of those were relaxed by a learned potential and then loosely by DFT, which in a few left the potential's cell as it was.", "In our tests the cohesive energies of 22 transition metals missed by 0.4 eV per atom on average, and a compound carries its elements' errors in proportion.", "The states at the Fermi level are averaged over about 0.1 eV.", "A label such as Zn1 counts that element's sites, in the structure's order.", "The formation energy is relative to fcc Pd (ferromagnetic in r²SCAN, unlike the real metal; the moments lower that metal by about 10 meV per Pd atom), fcc Pt and hcp Zn."], "structure": {"cell": {"a": 5.706, "b": 7.345, "c": 10.767}, "sites": [["Pd", "4a", 0, 0, 0], ["Pt", "4b", 0, 0, 0.5], ["Zn", "8i", 0, 0, 0.2512], ["Zn", "16j", 0.25, 0.25, 0.1231]], "relaxed_in": "r²SCAN", "before_relaxation": {"source": "a calculated one from the Alexandria database", "space_group": "Fmmm", "cell": {"a": 5.832, "b": 7.442, "c": 10.841}, "sites": [["Pd", "4a", 0, 0, 0], ["Pt", "4b", 0, 0, 0.5], ["Zn", "8i", 0, 0, 0.2507], ["Zn", "16j", 0.25, 0.25, 0.1238]]}}, "values": {"formation_energy_eV_per_atom": -0.33, "energy_above_hull_meV_per_atom": 78, "cohesive_energy_eV_per_atom": 2.66, "band_gap_eV": 0.0, "states_at_fermi_level_per_eV_per_atom": 0.28, "unenhanced_sommerfeld_coefficient_mJ_per_K2_per_mol_of_atoms": 0.66, "density_g_per_cm3": 10.21, "volume_Å3_per_atom": 14.1, "magnetic_order": "none", "formation_energy_with_spin_orbit_eV_per_atom": -0.322, "band_gap_with_spin_orbit_eV": 0.0, "states_at_fermi_level_with_spin_orbit_per_eV_per_atom": 0.28, "dimensions_of_bonding": 3, "is_polar": false, "nearest_neighbours_Å": {"Zn–Zn": 2.65, "Pd–Zn": 2.68, "Pt–Zn": 2.68}, "neighbours": {"Pd": "10 Zn (8 at 2.68 and 2 at 2.70 Å) and 2 Pt at 2.85 Å [cuboctahedron]", "Pt": "10 Zn at 2.68 Å and 2 Pd at 2.85 Å [cuboctahedron]", "Zn1": "1 Pt at 2.68 Å, 10 Zn (4 at 2.69, 4 at 2.70 and 2 at 2.85 Å) and 1 Pd at 2.70 Å [cuboctahedron]", "Zn2": "8 Zn at 2.65 to 2.85 Å, 2 Pd at 2.68 Å and 2 Pt at 2.68 Å [cuboctahedron]"}, "lowest_mixture_of_other_formulas": [{"formula": "PdZn3", "space_group": "I4/mmm", "share_of_atoms": 0.5, "formation_energy_eV_per_atom": -0.376, "structure_is_from": "the Materials Project"}, {"formula": "PtZn3", "space_group": "I4/mmm", "share_of_atoms": 0.5, "formation_energy_eV_per_atom": -0.441, "structure_is_from": "the Materials Project"}], "energy_above_that_mixture_meV_per_atom": 78}, "notes_on_the_results": {"notes": ["DFT reaches this structure both by itself and after a learned potential has taken the relaxation's first steps. No distortion of lower symmetry was looked for, except any that an order of spins or orbitals brings, so the crystal may be unstable against one.", "Another structure of this formula, one from Alexandria in space group P4/mmm, lies 46 meV per atom below the crystal. That structure has a formation energy of −0.377 eV per atom and 13.9 Å³ per atom, and is listed with 8 atoms in its primitive cell. On its own mesh of k-points, that structure's gap is zero in r²SCAN.", "No lower state came from starting with parallel spins."]}, "run_times": {"relaxation_and_ground_state": ["The learned potential PET-MAD, first guess at the structure, which DFT may not use (8 atoms): 15 s on 4 vCPUs (AMD EPYC).", "r²SCAN single point, 6 runs (8 atoms): from 8 s (288 k-points, light settings) to 54 s (972 k-points) on 4 vCPUs (Intel Xeon), summing to 2.6 min.", "r²SCAN relaxation, 3 runs (8 atoms): from 10 s (360 k-points, 6 steps) to 18 s (972 k-points, 5 steps) on 16 vCPUs (Intel Xeon), summing to 45 s.", "r²SCAN relaxation (8 atoms, 128 k-points, 5 steps): 28 s on 4 vCPUs (Intel Xeon).", "r²SCAN single point with band energies (8 atoms, 384 k-points, bands at 304 k-points): 13 s on 16 vCPUs (Intel Xeon).", "r²SCAN single point with density of states (8 atoms, 189 k-points, 1,512-point k-mesh for the density of states): 28 s on 4 vCPUs (Intel Xeon).", "r²SCAN+SOC single point with density of states (8 atoms, 189 k-points, 1,512-point k-mesh for the density of states): 15 s on 16 vCPUs (AMD EPYC).", "Together these used 35 vCPU-minutes."]}}